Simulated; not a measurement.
{"formula": "Cr5Ga", "space_group": "Cmmm", "property": "electric field gradients and quadrupole couplings", "method": {"name": "r²SCAN", "program": "dft", "known_error": "In our tests on 74 crystals, none a known magnet or with a U, 83 quadrupole couplings lay typically 10% from the measured ones, but small ones can be far off, and in four salts with nearly degenerate d orbitals Fe's Mössbauer splittings were mostly 1.6 to 3 times too large."}, "notes": ["The gradients are for atoms at rest. Vzz is the tensor's principal value of largest size. A coupling is the size of eQVzz/h, for the isotope's tabulated quadrupole moment Q (Stone, IAEA, INDC(NDS)-0833, 2021). A site's number counts its element's sites in the structure's order.", "The gradients are those of the magnetic state, whose order, uneven filling of the orbitals or slight distortion can give a site a gradient or an asymmetry that the structure's symmetry forbids. Where it makes a site's atoms differ, the largest is given. An NQR line leaves out the hyperfine field of that order, which would split it.", "The remaining notes are on the crystal's structure and ground state.", "r²SCAN puts the magnetic metals Cr, Fe and Co too low in energy beside many of their compounds, so one that has been made can seem unstable, most of all where that element is among its competing phases.", "r²SCAN can choose the wrong magnetic order, or give one to a crystal that really has none."], "caution": "Some of these results are doubtful; see the notes after them.", "values": {"sites": {"Cr1": {"Vzz_1e21_V_per_m2": -0.8, "asymmetry": 0.44, "isotope": "53Cr", "quadrupole_coupling_size_MHz": 2.89, "highest_NQR_line_MHz": 1.49}, "Cr2": {"Vzz_1e21_V_per_m2": 0.79, "asymmetry": 0.19, "isotope": "53Cr", "quadrupole_coupling_size_MHz": 2.86, "highest_NQR_line_MHz": 1.44}, "Cr3": {"Vzz_1e21_V_per_m2": -1.07, "asymmetry": 0.99, "isotope": "53Cr", "quadrupole_coupling_size_MHz": 3.87, "highest_NQR_line_MHz": 2.23}, "Ga": {"Vzz_1e21_V_per_m2": 0.42, "asymmetry": 0.67, "Vzz_axis": "along a", "isotope": "69Ga", "quadrupole_coupling_size_MHz": 1.75, "highest_NQR_line_MHz": 0.935}}}, "structure": {"cell": {"a": 4.211, "b": 8.909, "c": 4.22}, "sites": [["Cr", "2a", 0, 0, 0], ["Cr", "4i", 0, 0.3292, 0], ["Cr", "4j", 0, 0.1739, 0.5], ["Ga", "2c", 0.5, 0, 0.5]], "relaxed_in": "r²SCAN", "starting_structure": "a calculated one from the Alexandria database"}, "ground_state": {"method": "r²SCAN", "program": "dft", "energy_above_hull_meV_per_atom": 5, "magnetic_order": "antiferromagnetic"}, "notes_on_the_results": {"notes": ["By Löwdin's projections, Ga's p orbital along the axis of Vzz holds 0.94 electrons, and the two across it 0.93 each on average. These counts move charge from anions to cations, so they compare only between sites with like neighbours, and to about 0.03 electron. In our tests an imbalance of under 0.2 electron followed the gradient poorly.", "Where the asymmetry is near 1, Vzz's sign and axis say little.", "The remaining notes are on the crystal's structure and ground state.", "Calculated moments can open a gap as narrow as this crystal's in one that is really a metal, as r²SCAN's do in TaSe₂, though a real gap may also be wider."]}, "run_times": {"this_property": ["r²SCAN single point with electric field gradients (12 atoms, 252 k-points, spin-polarised): 58 s on 4 vCPUs (Intel Xeon).", "r²SCAN single point (12 atoms, 252 k-points, spin-polarised): 90 s on 4 vCPUs (Intel Xeon).", "Together these used 9.9 vCPU-minutes."]}}